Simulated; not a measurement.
{"formula": "Zr6Bi2As", "space_group": "P-62m", "property": "relaxed structure and formation energy", "method": {"name": "r²SCAN", "program": "dft", "known_error": "On compounds other than oxides and halides in our tests, it missed measured formation enthalpies by 0.06 eV per atom and volumes by 1.6% on average. Its competing phases and elements may have used any of our builds. Put on one zero, their energies agreed within 0.13 meV per atom in nine of ten, but about one magnetic run in fifty ended in another state."}, "notes": ["A learned potential took the relaxation's first steps, and DFT finished it. No distortion of lower symmetry was looked for, except any that an order of spins or orbitals brings, so the crystal may be unstable against one.", "The values with spin–orbit coupling rest on a further run, with no atom moved. All the others leave it out. In our tests on four compounds of Pb, formation energies lay 0.12 eV per atom below measured enthalpies on average without the coupling, and 0.03 below with it.", "The hull is built from a list of measured and predicted phases of these elements, in the same method. Most of those were relaxed by a learned potential and then loosely by DFT, which in a few left the potential's cell as it was.", "In our tests the cohesive energies of 22 transition metals missed by 0.4 eV per atom on average, and a compound carries its elements' errors in proportion.", "Without spin–orbit coupling, which lowers free atoms of Tl, Pb, Bi and Po, the cohesive energy is too high.", "The states at the Fermi level are averaged over about 0.1 eV.", "A label such as Zr1 counts that element's sites, in the structure's order.", "Our list of phases has no other structure of this formula, so none was compared."], "structure": {"cell": {"a": 7.743, "c": 3.908}, "sites": [["Zr", "3f", 0.2429, 0, 0], ["Zr", "3g", 0.6191, 0, 0.5], ["Bi", "2c", "1/3", "2/3", 0], ["As", "1b", 0, 0, 0.5]], "relaxed_in": "r²SCAN", "before_relaxation": {"source": "a calculated one from the Open Quantum Materials Database", "space_group": "P-62m", "cell": {"a": 7.764, "c": 3.911}, "sites": [["Zr", "3f", 0.2432, 0, 0], ["Zr", "3g", 0.6199, 0, 0.5], ["Bi", "2c", "1/3", "2/3", 0], ["As", "1b", 0, 0, 0.5]]}}, "values": {"formation_energy_eV_per_atom": -0.635, "energy_above_hull_meV_per_atom": 0, "cohesive_energy_eV_per_atom": 5.25, "band_gap_eV": 0.0, "states_at_fermi_level_per_eV_per_atom": 0.73, "unenhanced_sommerfeld_coefficient_mJ_per_K2_per_mol_of_atoms": 1.73, "density_g_per_cm3": 8.51, "volume_Å3_per_atom": 22.55, "magnetic_order": "none", "formation_energy_with_spin_orbit_eV_per_atom": -0.615, "band_gap_with_spin_orbit_eV": 0.0, "states_at_fermi_level_with_spin_orbit_per_eV_per_atom": 0.73, "dimensions_of_bonding": 3, "is_polar": false, "nearest_neighbours_Å": {"Zr–As": 2.71, "Zr–Bi": 2.99}, "neighbours": {"Zr1": "2 As at 2.71 Å (92° apart), 2 Bi at 2.99 Å and 8 Zr (4 at 3.24, 2 at 3.26 and 2 at 3.51 Å)", "Zr2": "1 As at 2.95 Å, 4 Bi at 3.11 Å and 6 Zr (4 at 3.24 and 2 at 3.51 Å)", "Bi": "9 Zr (3 at 2.99 and 6 at 3.11 Å)", "As": "9 Zr (6 at 2.71 and 3 at 2.95 Å) [AsZr₉ tricapped trigonal prism]"}, "shortest_distances_of_other_pairs_Å": {"Bi–Bi": 3.91}, "lowest_mixture_of_other_formulas": [{"formula": "Zr2Bi", "space_group": "I4/mmm", "share_of_atoms": 0.556, "formation_energy_eV_per_atom": -0.416, "structure_is_by_analogy": true}, {"formula": "Zr5BiAs2", "space_group": "I4/mcm", "share_of_atoms": 0.296, "formation_energy_eV_per_atom": -0.94, "structure_is_by_analogy": true}, {"formula": "Zr3As", "space_group": "P4_2/n", "share_of_atoms": 0.148, "formation_energy_eV_per_atom": -0.834, "structure_is_from": "the Materials Project"}], "energy_above_that_mixture_meV_per_atom": -2}, "notes_on_the_results": {"notes": ["The formation energy is relative to ω-Zr (lower in r²SCAN than its usual form), rhombohedral Bi and black As (not its usual form).", "The relaxed crystal is itself among the listed phases, one from OQMD.", "No lower state came from starting with parallel or opposed spins."]}, "run_times": {"relaxation_and_ground_state": ["The learned potential PET-MAD, first guess at the structure, which DFT may not use (9 atoms): 11 s on 4 vCPUs (Intel Xeon).", "r²SCAN single point, 11 runs (9 atoms): from 10 s (225 k-points, light settings) to 40 s (225 k-points, spin-polarised, light settings) on 4 vCPUs (AMD EPYC), summing to 4.1 min.", "r²SCAN single point, 2 runs (18 atoms, spin-polarised, light settings): 13 s (5×5×5 k-mesh) and 20 s (162 k-points) on 16 vCPUs (AMD EPYC).", "r²SCAN relaxation (9 atoms, 250 k-points, 5 steps): 27 s on 4 vCPUs (AMD EPYC).", "r²SCAN single point with band energies (9 atoms, 250 k-points, bands at 128 k-points): 11 s on 16 vCPUs (AMD EPYC).", "r²SCAN single point with density of states (9 atoms, 128 k-points, 1,024-point k-mesh for the density of states): 24 s on 4 vCPUs (AMD EPYC).", "r²SCAN+SOC single point with density of states (9 atoms, 128 k-points, 1,024-point k-mesh for the density of states): 27 s on 16 vCPUs (AMD EPYC).", "Together these used 39 vCPU-minutes."]}}